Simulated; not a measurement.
{"formula": "Mg3TeSe2", "space_group": "Cc", "property": "dielectric response", "method": {"name": "r²SCAN perturbation theory for the field, and r²SCAN+rVV10 finite displacements for the vibrations, at 0 K", "program": "dft", "known_error": "In our tests against measurements, in r²SCAN, electronic permittivities of main-group and closed-shell compounds were typically 4% too high (65 crystals), and static ones under 20 were 4% off (85, mostly measured at room temperature)."}, "notes": ["The indices and the reflectance, at normal incidence, hold well below the gap and above the vibrations, and the polarisability is by Clausius and Mossotti's relation. A single permittivity is a mean over directions, and the single index and the reflectance follow from the mean electronic permittivity. The principal indices are listed lowest first, and the birefringence is their spread.", "Tensors have x along a and y in the plane of a and b, and a Born tensor is that of the atom at its site's listed position, with a row for each direction of the field. An element's sites are numbered in the structure's order.", "The listed frequencies are harmonic, at Γ and transverse, with each degenerate set given once. Stability away from Γ wasn't calculated.", "The static permittivity is for a cell that keeps its shape, so it leaves out any part from a piezoelectric strain.", "The values leave out spin–orbit coupling.", "The remaining notes are on the crystal's structure and ground state.", "The gap in r²SCAN+rVV10 is typically 20 to 30% too narrow, by our tests.", "With spin–orbit coupling a gap in r²SCAN+rVV10 is usually too narrow, so it needn't be nearer the real one than the gap without."], "structure": {"cell": {"a": 7.461, "b": 12.939, "c": 7.452, "beta": 109.3}, "sites": [["Mg", "4a", 0, 0.0824, 0], ["Mg", "4a", 0.0262, 0.239, 0.5018], ["Mg", "4a", 0.031, 0.4057, 0.0222], ["Te", "4a", 0.3934, 0.086, 0.1308], ["Se", "4a", 0.3928, 0.2544, 0.6339], ["Se", "4a", 0.3947, 0.4175, 0.1332]], "relaxed_in": "r²SCAN+rVV10", "starting_structure": "a calculated one from the Alexandria database"}, "values": {"static_permittivity": 6.94, "electronic_permittivity": 4.54, "ionic_permittivity": 2.4, "refractive_index": 2.13, "principal_refractive_indices": [2.13, 2.131, 2.133], "birefringence": 0.003, "reflectance_below_the_gap": 0.131, "electronic_polarisability_Å3_per_formula_unit": 21.9, "static_permittivity_tensor": [[6.95, 0, 0.01], [0, 6.95, 0], [0.01, 0, 6.93]], "electronic_permittivity_tensor": [[4.54, 0, -0.01], [0, 4.54, 0], [-0.01, 0, 4.55]], "born_charges_e": [{"site": "Mg1", "mean": 1.92, "tensor": [[1.95, 0.02, 0.01], [0, 1.89, 0], [0.01, 0, 1.9]]}, {"site": "Mg2", "mean": 1.93, "tensor": [[1.92, -0.01, 0.01], [-0.04, 1.95, 0], [0.01, 0.03, 1.92]]}, {"site": "Mg3", "mean": 1.88, "tensor": [[1.85, -0.02, -0.01], [-0.03, 1.9, -0.01], [0, 0.01, 1.88]]}, {"site": "Te", "mean": -1.76, "tensor": [[-1.74, 0, -0.01], [0, -1.78, 0.02], [-0.01, -0.03, -1.76]]}, {"site": "Se1", "mean": -1.98, "tensor": [[-1.97, -0.05, -0.01], [0.02, -2.01, 0.03], [-0.01, -0.03, -1.98]]}, {"site": "Se2", "mean": -1.98, "tensor": [[-2.02, -0.04, 0.01], [0.02, -1.96, 0], [0.01, -0.01, -1.97]]}], "infrared_active_frequencies_cm-1": [48, 50, 62, 68, 77, 78, 95, 97, 103, 105, 143, 144, 147, 150, 160, 242, 245, 247, 251, 254, 258, 262, 265, 266, 269, 270, 271, 276, 277, 277, 295, 297, 299], "permittivity_that_each_adds": [0.0, 0.0, 0.0, 0.0, 0.0, 0.0, 0.0, 0.0, 0.0, 0.0, 0.0, 0.0, 0.0, 0.0, 0.0, 0.12, 0.08, 0.09, 0.34, 0.03, 0.16, 0.31, 0.06, 0.11, 0.21, 0.41, 0.01, 0.11, 0.19, 0.14, 0.0, 0.02, 0.0], "other_optical_frequencies_cm-1": [], "highest_polar_longitudinal_frequency_cm-1": 329}, "ground_state": {"method": "r²SCAN+rVV10", "program": "dft", "energy_above_hull_meV_per_atom": 27, "magnetic_order": "none"}, "notes_on_the_results": {"notes": ["Of the 2.40 that the ions add to the mean permittivity, 0.41 comes from the vibration at 270 cm⁻¹ (kinetic energy 78% Mg and 21% Se), 0.34 from that at 251 cm⁻¹ (83% Mg) and 0.31 from that at 262 cm⁻¹ (77% Mg and 22% Se). The lowest vibration that adds 0.1 or more is at 242 cm⁻¹ (84% Mg and 15% Te), and adds 0.12. The polar vibrations' mean frequency, weighted by what each adds and taken over inverse squares, is 263 cm⁻¹.", "The lowest optical vibration's kinetic energy is 50% Te, 31% Se and 19% Mg, and the highest one's 97% Mg."]}, "run_times": {"this_property": ["r²SCAN+rVV10 finite-difference Γ-point phonons with their ground state (12 atoms, 60 k-points): 4.0 min on 16 vCPUs (AMD EPYC).", "r²SCAN DFPT permittivity and Born charges with their ground state (12 atoms, 60 k-points, further k-points of its own for the field's response): 62 s on 16 vCPUs (AMD EPYC).", "Together these used 80 vCPU-minutes."]}}